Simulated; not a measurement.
{"formula": "Y6FeGa2", "space_group": "P-62m", "property": "altermagnetism and spin splitting", "method": {"name": "r²SCAN", "program": "dft", "known_error": "Its classing of a given order agreed with a second analysis for all 137 antiferromagnets in our tests, so it is as sure as the calculated order and structure."}, "notes": ["The remaining notes are on the crystal's structure and ground state.", "r²SCAN puts the magnetic metals Cr, Fe and Co too low in energy beside many of their compounds, so one that has been made can seem unstable, most of all where that element is among its competing phases.", "r²SCAN can give a metal moments that are too large, or that the real one lacks, and can choose the wrong order."], "caution": "The crystal's structure or ground state is in some doubt; see the notes after the results.", "values": {"is_altermagnet": false, "largest_spin_moment_within_a_sphere_μB": 2.66}, "structure": {"cell": {"a": 7.817, "c": 4.411}, "sites": [["Y", "3f", 0.4131, 0, 0], ["Y", "3g", 0.7497, 0, 0.5], ["Fe", "1a", 0, 0, 0], ["Ga", "2d", "1/3", "2/3", 0.5]], "relaxed_in": "r²SCAN", "starting_structure": "a calculated one from the Alexandria database"}, "ground_state": {"method": "r²SCAN", "program": "dft", "energy_above_hull_meV_per_atom": 72, "magnetic_order": "antiferromagnetic"}, "notes_on_the_results": {"notes": ["In the calculated order, spins are parallel out to 4.41 Å, and opposed in 2/3 of the Fe–Fe pairs at 7.82 Å and in none at 8.82 Å. The real crystal's pattern can be another.", "It isn't an altermagnet, since a translation takes one spin's atoms to the other's, which makes the two spins' bands the same at every k-point. None of the orders that were searched is one.", "The remaining notes are on the crystal's structure and ground state.", "In its magnetic order, a distortion strains the crystal by up to 0.3%, which is averaged out in the structure that is given."]}}